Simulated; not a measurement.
{"formula": "SrAu3Ga2", "space_group": "C2/m", "property": "relaxed structure and formation energy", "method": {"name": "r²SCAN", "program": "our DFT code", "known_error": "On alloys and other crystals with few anions or none in our tests, it missed measured formation enthalpies by 0.05 eV per atom and volumes by 1.5% on average. Its competing phases and elements may have used any of our builds. Put on one zero, their energies agreed within 0.13 meV per atom in nine of ten, but about one magnetic run in fifty ended in another state."}, "notes": ["The values with spin–orbit coupling rest on a further run, with no atom moved. All the others leave it out. In our tests on six compounds, our DFT code and VASP differed by 0.01 eV per atom on average in the coupling's effect on the formation energy.", "The hull is built from a list of measured and predicted phases of these elements, in the same method. Most of those were relaxed by a learned potential and then loosely by DFT, which in a few left the potential's cell as it was.", "In our tests the cohesive energies of 22 transition metals missed by 0.4 eV per atom on average, and a compound carries its elements' errors in proportion.", "The states at the Fermi level are averaged over about 0.1 eV.", "A label such as Sr1 counts that element's sites, in the structure's order.", "The formation energy is relative to fcc Sr (ferromagnetic in r²SCAN, unlike the real metal; the moments lower that metal by about 8 meV per Sr atom), fcc Au and α-Ga."], "values": {"formation_energy_eV_per_atom": -0.549, "energy_above_hull_meV_per_atom": 27, "cohesive_energy_eV_per_atom": 3.51, "band_gap_eV": 0.0, "states_at_fermi_level_per_eV_per_atom": 0.35, "unenhanced_sommerfeld_coefficient_mJ_per_K2_per_mol_of_atoms": 0.82, "density_g_per_cm3": 10.91, "volume_Å3_per_atom": 20.74, "magnetic_order": "none", "formation_energy_with_spin_orbit_eV_per_atom": -0.56, "band_gap_with_spin_orbit_eV": 0.0, "states_at_fermi_level_with_spin_orbit_per_eV_per_atom": 0.35, "dimensions_of_bonding": 3, "is_polar": false, "nearest_neighbours_Å": {"Au–Ga": 2.51, "Sr–Au": 3.29, "Sr–Ga": 3.3}, "neighbours": {"Sr1": "10 Au (2 at 3.29, 4 at 3.32 and 4 at 3.70 Å) and 6 Ga (2 at 3.39 and 4 at 3.41 Å)", "Sr2": "6 Ga (2 at 3.30, 2 at 3.34 and 2 at 3.39 Å) and 10 Au at 3.34 to 3.84 Å", "Au1": "4 Ga (2 at 2.60 and 2 at 2.68 Å), 4 Au at 3.09 Å and 4 Sr at 3.54 Å", "Au2": "4 Ga (2 at 2.56 and 2 at 2.74 Å), 5 Au (1 at 2.87, 2 at 3.09 and 2 at 3.13 Å) and 3 Sr (1 at 3.29, 1 at 3.38 and 1 at 3.73 Å)", "Au3": "4 Ga (1 at 2.51, 1 at 2.66 and 2 at 2.81 Å), 5 Au (1 at 2.87, 2 at 3.05 and 2 at 3.21 Å) and 3 Sr (2 at 3.34 and 1 at 3.84 Å)", "Au4": "4 Ga (1 at 2.56, 1 at 2.58 and 2 at 2.77 Å), 1 Au at 2.77 Å and 4 Sr (2 at 3.40 and 2 at 3.70 Å) [2 more Au at 3.60 Å]", "Au5": "4 Ga (1 at 2.62, 2 at 2.78 and 1 at 2.82 Å), 5 Au (1 at 2.77, 2 at 3.05 and 2 at 3.13 Å) and 3 Sr (2 at 3.32 and 1 at 3.59 Å)", "Ga1": "6 Au at 2.58 to 2.78 Å and 3 Sr at 3.39 Å", "Ga2": "7 Au at 2.51 to 2.81 Å, 1 Ga at 3.03 Å and 2 Sr at 3.34 Å", "Ga3": "5 Au (3 at 2.56, 1 at 2.68 and 1 at 2.82 Å), 1 Ga at 3.03 Å and 4 Sr (2 at 3.30 and 2 at 3.41 Å)"}, "lowest_mixture_of_other_formulas": [{"formula": "Sr2Au6Ga3", "space_group": "R-3c", "share_of_atoms": 0.611, "formation_energy_eV_per_atom": -0.605, "structure_is_from": "the Materials Project"}, {"formula": "SrAu3Ga3", "space_group": "Pmmn", "share_of_atoms": 0.389, "formation_energy_eV_per_atom": -0.53, "structure_is_by_analogy": true}], "energy_above_that_mixture_meV_per_atom": 27}, "structure": {"cell": {"a": 17.197, "b": 4.348, "c": 10.474, "beta": 107.58}, "sites": [["Sr", "2a", 0, 0, 0], ["Sr", "4i", 0.1519, 0, 0.6963], ["Au", "2d", 0, 0.5, 0.5], ["Au", "4i", 0.0485, 0, 0.3284], ["Au", "4i", 0.2223, 0, 0.3819], ["Au", "4i", 0.3376, 0, 0.0492], ["Au", "4i", 0.3711, 0, 0.8063], ["Ga", "4i", 0.2067, 0, 0.1209], ["Ga", "4i", 0.3614, 0, 0.5516], ["Ga", "4i", 0.4744, 0, 0.2348]], "relaxed_in": "r²SCAN", "before_relaxation": {"source": "a calculated one from the Alexandria database", "space_group": "C2/m", "cell": {"a": 17.341, "b": 4.395, "c": 10.683, "beta": 107.78}, "sites": [["Sr", "2a", 0, 0, 0], ["Sr", "4i", 0.1526, 0, 0.7001], ["Au", "2d", 0, 0.5, 0.5], ["Au", "4i", 0.0477, 0, 0.355], ["Au", "4i", 0.2199, 0, 0.3656], ["Au", "4i", 0.3447, 0, 0.0579], ["Au", "4i", 0.3704, 0, 0.8106], ["Ga", "4i", 0.2061, 0, 0.1056], ["Ga", "4i", 0.3543, 0, 0.5525], ["Ga", "4i", 0.4833, 0, 0.2352]]}}, "notes_on_the_results": {"notes": ["DFT reaches this structure both by itself and after a learned potential has taken the relaxation's first steps. No distortion of lower symmetry was looked for, except any that an order of spins or orbitals brings, so the crystal may be unstable against one.", "Another structure of this formula, one built by analogy with a form of SrAu₃Al₂, in space group Pnma, lies 12 meV per atom below the crystal. That structure has a formation energy of −0.560 eV per atom and 21.1 Å³ per atom, and is listed with 24 atoms in its primitive cell. On its own mesh of k-points, that structure's gap is zero in r²SCAN.", "No lower state came from starting with parallel spins."]}, "run_times": {"relaxation_and_ground_state": ["The learned potential PET-MAD, first guess at the structure, which DFT may not use (18 atoms): 14 s on 4 vCPUs (AMD EPYC).", "Our DFT code, r²SCAN single point, 2 runs (18 atoms, 36 k-points, spin-polarised): 53 to 55 s each on 4 vCPUs (Intel Xeon).", "Our DFT code, r²SCAN single point, 4 runs (18 atoms): from 11 s (96 k-points, light settings) to 43 s (96 k-points, spin-polarised, light settings) on 16 vCPUs, summing to 99 s.", "Our DFT code, r²SCAN relaxation, 3 runs (18 atoms): from 10 s (36 k-points, 4 steps) to 69 s (120 k-points, 8 steps) on 16 vCPUs, summing to 2.3 min.", "Our DFT code, r²SCAN single point with band energies (18 atoms, 120 k-points, bands at 204 k-points): 74 s on 16 vCPUs (Intel Xeon).", "Our DFT code, r²SCAN single point with density of states (18 atoms, 60 k-points, 480-point k-mesh for the density of states): 28 s on 16 vCPUs (AMD EPYC).", "Our DFT code, r²SCAN+SOC single point with density of states (18 atoms, 60 k-points, 480-point k-mesh for the density of states): 92 s on 16 vCPUs (Intel Xeon).", "Together these used 2.1 vCPU-hours."]}}